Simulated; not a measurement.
{"material": "amorphous Zr₃₆Ta₃₀Ge₂₂Te₁₂ oxide", "nominal_atomic_percent": {"Ge": 6.98, "O": 68.25, "Ta": 9.52, "Te": 3.81, "Zr": 11.43}, "how_its_cells_were_made": "The learned potential PET-MAD-S 1.6 cooled 6 melts of about 104 atoms (starting temperature 4000 to 4400 K) at 88 to 98 K/ps, with its pressure corrected to DFT's, to 45% of their starting temperature, and then to 300 K in a few ps. VASP, in r²SCAN+rVV10 without spin, then relaxed each glass's atoms and volume at 0 K. Springs kept the hot anions from pairing. So fast a quench leaves more disorder than a real glass has, and the composition may really crystallise or unmix.", "cell": "Number 3 of 6. One cell's values scatter about the glass's.", "atoms_in_the_cell": {"Ge": 7, "O": 71, "Ta": 10, "Te": 4, "Zr": 12}, "structure": {"method": "A learned potential's quench, last relaxed in r²SCAN+rVV10 by our DFT code.", "cubic_cell_side_angstrom": 11.176, "positions_angstrom": {"Ge": [[9.22, 2.94, 4.36], [1.98, 6.48, 1.76], [9.93, 10.63, 8.8], [6.62, 8.31, 0.33], [0.44, 9.67, 6.36], [9.96, 6.83, 0.91], [8.13, 0.49, 6.18]], "O": [[8.48, 6.03, 1.39], [10.37, 6.3, 10.45], [1.6, 7.78, 0.62], [9.35, 1.34, 5.23], [8.82, 10.66, 7.37], [5.26, 9.08, 4.86], [10.08, 3.69, 0.35], [2.95, 10.06, 10.76], [6.42, 7.7, 2.02], [3.63, 6.59, 6.79], [10.62, 6.11, 5.27], [1.17, 3.44, 2.53], [1.35, 3.13, 10.6], [4.72, 2.35, 6.89], [9.15, 1.97, 2.78], [3.63, 7.24, 1.91], [0.04, 6.16, 1.98], [2.1, 9.81, 5.92], [4.55, 10.81, 6.53], [10.15, 8.54, 1.01], [3.08, 0.39, 8.5], [2.73, 1.58, 2.3], [0.18, 10.83, 7.63], [0.21, 8.01, 6.99], [7.14, 10.97, 4.93], [3.75, 8.84, 8.4], [4.43, 9.89, 2.66], [0.7, 5.6, 8.55], [2.81, 1.38, 11.13], [0.19, 11.02, 10.05], [2.35, 5.08, 0.78], [8.44, 7.12, 4.33], [7.42, 9.86, 0.59], [7.87, 8.35, 6.56], [6.57, 9.52, 8.88], [11.17, 2.41, 8.63], [6.06, 0.85, 9.36], [9.56, 8.88, 9.07], [7.59, 7.43, 10.35], [7.44, 1.78, 0.77], [3.41, 1.05, 4.76], [5.46, 6.3, 3.87], [9.28, 4.21, 8.71], [6.06, 6.88, 8.05], [0.34, 0.59, 3.74], [3.34, 7.61, 4.56], [5.01, 8.48, 10.82], [10.32, 9.27, 5.19], [7.38, 4.19, 10.72], [9.28, 4.43, 3.17], [8.81, 0.32, 9.88], [7.3, 1.78, 7.0], [1.97, 5.91, 3.45], [5.91, 2.21, 4.5], [5.12, 1.0, 2.47], [5.16, 11.03, 0.17], [3.88, 3.85, 3.58], [3.67, 6.24, 9.59], [6.7, 4.12, 7.93], [10.51, 0.0, 1.32], [7.96, 3.84, 5.24], [1.92, 10.28, 1.8], [1.39, 1.65, 6.1], [4.36, 3.27, 1.01], [2.03, 4.15, 5.39], [5.18, 4.73, 5.91], [6.7, 4.08, 2.51], [2.43, 2.8, 7.96], [9.3, 6.77, 7.73], [10.95, 3.22, 4.73], [1.05, 8.41, 9.56]], "Ta": [[4.72, 8.03, 3.21], [3.35, 1.21, 6.73], [2.43, 3.17, 1.02], [10.98, 7.25, 8.76], [5.19, 2.92, 2.69], [9.5, 7.59, 5.87], [3.52, 11.16, 1.28], [6.34, 3.23, 6.11], [7.15, 0.34, 10.82], [7.59, 8.06, 8.45]], "Te": [[0.88, 3.36, 6.92], [9.84, 0.13, 3.04], [7.77, 3.2, 9.17], [4.66, 5.6, 8.12]], "Zr": [[3.59, 5.54, 4.85], [5.26, 11.15, 4.35], [10.94, 4.23, 9.85], [3.78, 8.78, 6.33], [8.4, 3.56, 1.26], [1.53, 1.32, 9.5], [0.14, 5.04, 3.78], [0.57, 9.69, 0.44], [7.4, 6.03, 3.13], [3.08, 8.0, 10.28], [1.65, 2.05, 3.99], [4.68, 10.48, 9.37]]}}, "density": {"method": "The volume that VASP's r²SCAN+rVV10 gave after the learned potential's quench.", "known_error": "It was 4% from the measured density (root mean square) in 45 oxide glasses and dense films.", "g_per_cm3": 6.02}, "thermal_conductivity": {"method": "Calculated by the harmonic theory of Allen and Feldman, in r²SCAN+rVV10 without spin, by our plane-wave PAW DFT code. That relaxed the cell's atoms again at its volume, to 0.003 eV/Å, and found its force constants by perturbation theory, at 500 eV and Γ. They were interpolated to 4×4×4 wavevectors, with the long-ranged forces of the Born charges. A mode's diffusivity sums its couplings to the others by the heat flux, and we gave that sum's delta function a Gaussian's standard deviation of 1.1 meV, which is four spacings of the lower half of the modes. The modes have Bose–Einstein statistics, and the structure is frozen at every temperature. Anharmonicity, the long free paths of sound waves, any electrons' heat and a film's interfaces are left out.", "known_error": "It usually reads low, and it failed its check on films. For about 55 bulk oxide glasses at room temperature, it gave a median 0.8 of the measured value, and 0.65 to 1.1 for eight in ten. About a quarter of those were measured as diffusivities, which we multiplied by our own heat capacities. For 19 oxide and nitride films the median was 0.8 too, but that range was 0.5 to 1.6, and it predicted the changes between one laboratory's films no better than assuming none. In–Zn and In–Ga–Zn oxides read 0.45 to 0.75, and no oxide of Hf or Zr could be checked. Other temperatures are nearly unchecked, and the cold values can be much lower still, as Si₃N₄'s was at 100 K.", "at_300_k_w_per_m_k": 0.739, "along_x_y_and_z_at_300_k_w_per_m_k": [0.727, 0.716, 0.776], "by_temperature_w_per_m_k": {"100 K": 0.371, "150 K": 0.508, "200 K": 0.61, "250 K": 0.684, "300 K": 0.739, "400 K": 0.811, "500 K": 0.852, "600 K": 0.877}}, "dielectric_response": {"method": "Perturbation theory in r²SCAN+rVV10 by our DFT code, on a shifted 2×2×2 mesh, with the ions' part from the harmonic modes at Γ. One soft mode can dominate that part in a cell.", "known_error": "These weren't themselves checked against measurements. In 356 oxide cells both constants were a median 2% above those of a method in VASP, whose static constant erred by about 25% against measured oxides. That one was 1.6 to 1.8 times too high for five of nine films with much La or Zr, and only 0.4 to 0.6 of the four highest measured constants, those of Nb₂O₅, SrTa₂O₆, LaLuO₃ and a bismuth borate.", "electronic_dielectric_constant": 4.21, "static_dielectric_constant": 18.2, "mean_born_charges_e": {"Ge": 3.9, "O": -2.34, "Ta": 5.95, "Te": 4.22, "Zr": 5.21}}, "run_times": ["r²SCAN+rVV10 relaxation, perturbation theory with a field and Allen–Feldman sums in our DFT code (104 atoms): 656 s on 16 vCPUs (AMD EPYC)."]}